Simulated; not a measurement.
{"formula": "MnAu6Al2", "space_group": "C2/m", "property": "relaxed structure and formation energy", "method": {"name": "r²SCAN", "program": "our DFT code", "known_error": "On magnetic metals in our tests, it missed measured formation enthalpies by 0.08 eV per atom and volumes by 2% on average. Its competing phases and elements may have used one too. Put on one zero, their energies agreed within 0.13 meV per atom in nine of ten, but about one magnetic run in fifty ended in another state."}, "notes": ["A learned potential took the relaxation's first steps, and DFT finished it. No distortion of lower symmetry was looked for, except any that an order of spins or orbitals brings, so the crystal may be unstable against one.", "The values with spin–orbit coupling rest on a further run, with no atom moved and the spins started along c. All the others leave it out. In our tests on six compounds, our DFT code and VASP differed by 0.01 eV per atom on average in the coupling's effect on the formation energy.", "The hull is built from a list of measured and predicted phases of these elements, in the same method. Most of those were relaxed by a learned potential and then loosely by DFT, which in a few left the potential's cell as it was.", "In our tests the cohesive energies of 22 transition metals missed by 0.4 eV per atom on average, and a compound carries its elements' errors in proportion.", "The states at the Fermi level are averaged over about 0.1 eV.", "A label such as Au1 counts that element's sites, in the structure's order.", "The formation energy is relative to antiferromagnetic δ-Mn (lower in r²SCAN than its usual form), fcc Au and fcc Al.", "Our list of phases has no other structure of this formula, so none was compared.", "r²SCAN can give a metal moments that are too large, or that the real one lacks, and can choose the wrong order."], "values": {"formation_energy_eV_per_atom": -0.311, "energy_above_hull_meV_per_atom": 4, "cohesive_energy_eV_per_atom": 3.75, "band_gap_eV": 0.0, "states_at_fermi_level_per_eV_per_atom": 0.25, "unenhanced_sommerfeld_coefficient_mJ_per_K2_per_mol_of_atoms": 0.59, "density_g_per_cm3": 14.38, "volume_Å3_per_atom": 16.56, "magnetic_order": "antiferromagnetic", "kind_of_order_is_decided_in_this_method": true, "net_moment_μB_per_formula_unit": 0.0, "formation_energy_with_spin_orbit_eV_per_atom": -0.328, "band_gap_with_spin_orbit_eV": 0.0, "states_at_fermi_level_with_spin_orbit_per_eV_per_atom": 0.26, "dimensions_of_bonding": 3, "is_polar": false, "nearest_neighbours_Å": {"Au–Al": 2.59, "Mn–Au": 2.75}, "neighbours": {"Mn": "10 Au at 2.75 to 3.06 Å", "Au1": "3 Al (2 at 2.63 and 1 at 2.69 Å), 1 Mn at 2.80 Å and 7 Au (5 at 2.80 to 2.92 and 2 at 3.27 Å)", "Au2": "1 Mn at 2.75 Å, 9 Au at 2.80 to 3.27 Å and 4 Al (2 at 2.83 and 2 at 2.89 Å)", "Au3": "2 Al at 2.59 and 2.79 Å, 3 Mn (2 at 2.77 and 1 at 3.06 Å) and 7 Au at 2.89 to 3.14 Å", "Al": "9 Au at 2.59 to 2.89 Å"}, "shortest_distances_of_other_pairs_Å": {"Mn–Al": 3.27, "Al–Al": 3.45}, "lowest_mixture_of_other_formulas": [{"formula": "MnAu4Al", "space_group": "C2/m", "share_of_atoms": 0.667, "formation_energy_eV_per_atom": -0.311, "structure_is_by_analogy": true}, {"formula": "Au7Al4", "space_group": "P2_1/m", "share_of_atoms": 0.222, "formation_energy_eV_per_atom": -0.349, "structure_is_from": "our own calculations"}, {"formula": "Au8Al3", "space_group": "R-3c", "share_of_atoms": 0.111, "formation_energy_eV_per_atom": -0.274, "structure_is_from": "the Materials Project"}], "energy_above_that_mixture_meV_per_atom": 4}, "structure": {"cell": {"a": 8.982, "b": 4.721, "c": 8.316, "beta": 122.32}, "sites": [["Mn", "2a", 0, 0, 0], ["Au", "4i", 0.0354, 0, 0.3552], ["Au", "4i", 0.331, 0, 0.3244], ["Au", "4i", 0.3255, 0, 0.9709], ["Al", "4i", 0.3556, 0, 0.6781]], "relaxed_in": "r²SCAN", "before_relaxation": {"source": "a calculated one from the Open Quantum Materials Database", "space_group": "C2/m", "cell": {"a": 9.162, "b": 4.69, "c": 8.428, "beta": 122.72}, "sites": [["Mn", "2a", 0, 0, 0], ["Au", "4i", 0.0269, 0, 0.348], ["Au", "4i", 0.3258, 0, 0.3321], ["Au", "4i", 0.3333, 0, 0.9857], ["Al", "4i", 0.3489, 0, 0.6808]]}}, "notes_on_the_results": {"notes": ["The relaxed crystal is itself among the listed phases, one from OQMD."]}, "run_times": {"relaxation_and_ground_state": ["The learned potential PET-OMat, first guess at the structure, which DFT may not use (9 atoms): 13 s on 4 vCPUs (AMD EPYC).", "Our DFT code, r²SCAN single point (9 atoms, 60 k-points, spin-polarised): 12 s on 4 vCPUs (AMD EPYC).", "Our DFT code, r²SCAN single point, 9 runs (spin-polarised): from 10 s (9 atoms, 324 k-points, light settings) to 43 s (18 atoms, 192 k-points, light settings) on 16 vCPUs (AMD EPYC), summing to 3.7 min.", "Our DFT code, r²SCAN relaxation, 4 runs (spin-polarised, 5 steps): from 18 s (9 atoms, 256 k-points) to 48 s (9 atoms, 648 k-points) on 16 vCPUs (AMD EPYC), summing to 2.2 min.", "Our DFT code, r²SCAN single point with band energies (18 atoms, 324 k-points, bands at 214 k-points, spin-polarised): 69 s on 16 vCPUs (AMD EPYC).", "Our DFT code, r²SCAN single point with density of states (18 atoms, 72 k-points, 576-point k-mesh for the density of states, spin-polarised): 25 s on 16 vCPUs (AMD EPYC).", "Our DFT code, r²SCAN+SOC single point with density of states (18 atoms, 72 k-points, 576-point k-mesh for the density of states): 15 min on 16 vCPUs (AMD EPYC).", "Together these used 6.0 vCPU-hours."]}}